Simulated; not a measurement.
{"formula": "SrCoO3", "space_group": "R-3m", "property": "magnetocrystalline anisotropy and orbital moments", "method": {"name": "r²SCAN with spin–orbit coupling, by second variation with a local stand-in for r²SCAN's exchange–correlation kernel in the spins' response", "program": "dft", "known_error": "On 20 ferromagnetic metals in our tests, given their measured structures and orders, it had the measured easy direction for 15 and the anisotropy constant within a factor of two for 10, but another order can reverse its sign."}, "notes": ["These values belong to the calculated collinear order, which may well not be the real one, and another order would have others.", "The finest k-mesh has 5,488 points, with 44 empty bands and a smearing of 0.1 eV.", "The remaining notes are on the crystal's structure and ground state.", "A real form can lie above another if it is made at high pressure or temperature. DFT can also misrank two forms, as r²SCAN puts rutile above anatase, and hcp Co above bcc.", "r²SCAN+U can choose the wrong magnetic order, or give one to a crystal that really has none.", "With a U, an order of the d orbitals can distort a crystal far more than it really does."], "caution": "The crystal's structure or ground state is in some doubt; see the notes after the results.", "structure": {"cell": {"a": 5.436, "c": 6.576}, "sites": [["Sr", "3a", 0, 0, 0], ["Co", "3b", 0, 0, 0.5], ["O", "9e", 0.5, 0, 0]], "relaxed_in": "r²SCAN+U (U = 2.3 eV on Co)", "starting_structure": "a measured one from the Crystallography Open Database"}, "values": {"anisotropy_constant_MJ_per_m3": null}, "ground_state": {"method": "r²SCAN+U", "program": "dft", "energy_above_hull_meV_per_atom": 86, "magnetic_order": "ferromagnetic", "kind_of_order_is_decided_in_this_method": false}, "notes_on_the_results": {"notes": ["None of the figures below is given as a value, since it is an oxide or a halide that comes out as a metal, which is often false and then spoils the anisotropy.", "Spin–orbit coupling is added to the collinear state by second variation. In r²SCAN the spin moments within atomic spheres are Co 2.26, O 0.18 μB. This calculation leaves out the U, so its moments and gap differ from the ground state's. The net spin moment gives μ₀M = 0.62 T.", "The spins come out lying in the plane at right angles to c. Along c they cost 0.082 meV per magnetic atom more, so K = −0.236 MJ/m³, to within about 0.054 from the k-points and their smearing.", "Orbital moments within atomic spheres, in second variation, with the spins along c and then along a, and positive where parallel to the atom's spin: Co 0.076 and 0.079; O 0.003 and 0.003 μB.", "The remaining notes are on the crystal's structure and ground state.", "The crystal's structure is within 0.1 Å of space group Pm-3m.", "The crystal's relaxation began in space group Pm-3m with 5 atoms in the primitive cell, and didn't keep that symmetry.", "Another structure of this formula, one built by analogy with a form of BaSr₃Co₄O₁₂, in space group Pnma, lies 83 meV per atom below the crystal.", "The magnetic order is undecided, since the lowest states are too close to rank with confidence.", "The Co ions lie on a symmetry axis and, by a rough count from the net moment, may have their d level partly filled, and no run started from a Jahn–Teller distortion that alternates from ion to ion. So r²SCAN+U could have missed a gap that needs such a distortion, or an order of the orbitals or charges.", "The crystal comes out as a metal with its U, which suits insulators: a U favours moments, and an order of charges or orbitals that would open a gap can be missed."]}, "run_times": {"this_property": ["r²SCAN single point with force-theorem magnetic anisotropy (5 atoms, 686 k-points, spin-polarised): 29 s on 4 vCPUs (AMD EPYC).", "r²SCAN single point with force-theorem magnetic anisotropy (5 atoms, 686 k-points, 5,488-point k-mesh for the non-self-consistent bands, spin-polarised): 25 s on 16 vCPUs (AMD EPYC).", "pymatgen, Ewald sums of magnetic dipoles: 1 s on 4 vCPUs (AMD EPYC).", "Together these used 8.7 vCPU-minutes."]}}